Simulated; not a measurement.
{"material": "amorphous Zr₀.₈Si₀.₂O₂ on Si", "family": "amorphous insulators on silicon, germanium and other cubic channels", "design": {"channel": "Si", "host": "Zr", "guest": "Si", "share": 0.2, "nitrogen": 0}, "what": "one periodic stack of amorphous Zr₀.₈Si₀.₂O₂ and Si(001), with two interfaces", "formula": "Zr32O96Si96", "method": "A stack is periodic, with two abrupt interfaces on Si(001), and has no native oxide, interlayer, hydrogen or fixed charge. The insulator has just enough extra anions to take the electrons of the faces' cut bonds. The insulator was melted and quenched between the faces by the learned potential PET-MAD, with every mass set to 25 u, under restraints that keep the channel whole, its back bonds free of anions, the anions apart and the film unpolarised. Then r²SCAN relaxed it for up to about eight steps at one k-point, with the channel's inner planes held, and lined up the two sides by the potentials at their atoms. The insulator's edges are medians over 6 cells of the glass alone, which PET-MAD quenched and r²SCAN relaxed. They are from PBE0 with 1/ε∞ of exact exchange, in one snapshot of PET-MAD's zero-point and 300 K vibrations. The channel's edges are HSE06's at r²SCAN's lattice, with the valence edge raised as spin–orbit coupling raises r²SCAN's. The code is our DFT code, but for the channel's lattice and spin–orbit shift and the glass's ε∞, which are VASP's.", "check_against_measurements": {"summary": "This method failed its check, against internal photoemission from one group on 12 channels and photoemission from seven groups on silicon. Between channels, a change in the insulator's conduction edge over the channel's valence edge was 0.68 eV off (root mean square), where 0.5 was allowed and predicting no change gives 0.70. A change of insulator was 0.69 eV off for electrons, against 0.64, and 0.87 for holes, against 0.92. Without silica, both were about twice as far off as predicting no change. Against internal photoemission, the conduction edges of insulators other than silica lay 0.5 eV too low on silicon, on average, and 0.5 eV too high on germanium. Barriers for holes were 0.7 eV too high on average, and Al₂O₃'s and HfO₂'s on silicon 0.9 to 2.3 eV too high. Nine of the alloy channels weren't compared, SiGe among them. The channel's gap, which the barrier for electrons subtracts, is unchecked, as are the density, the permittivity and the bonds.", "properties": {}}, "caveats": ["The potential feels no long-range field, and it sets where the ions near the interface end up, and so the interface's dipole. Melting eight pairs again in r²SCAN moved their mean barriers by up to 0.7 eV, and the standard errors leave that out.", "A stack has a gap if r²SCAN gives it over 0.3 eV at its one k-point. The others are averaged in, and the mean is unsound if they are the majority.", "By our own rule, a cell is partly crystallised if its cations' strongest Bragg peak is over half a perfect crystal's. Glassy ones have 0.15 to 0.4 of it, and some lie between.", "The hybrid's gaps of these glasses can miss those of real films by about 2 eV either way. Silica's is 9.9 eV against a measured 8.9 (Afanas'ev and Stesmans, 2000)."], "why_null": "On silicon, melts by this potential put the conduction edges of Al₂O₃, AlN and ZrO₂ 0.9 to 1.7 eV below those from internal photoemission, so such melts' barriers are left null where the cations are mostly Al or mostly Zr.", "against_photoemission": "This very pair wasn't compared. In the check's ZrO₂ on Si, the insulator's conduction edge over the channel's valence edge is 0.57 eV below the median of 3 series of measurements (whose values span 1.0 eV), and the barrier for holes is 0.30 eV above the median of 3 series of measurements (whose values span 0.6 eV). This design may miss by another amount.", "this_stack": {"electron_barrier_ev": null, "hole_barrier_ev": null, "r2scan_gap_at_one_k_point_ev": 0.552}, "mean_of_all_stacks": {"electron_barrier_ev": null, "hole_barrier_ev": null, "percent_with_a_gap": 100.0}, "partly_crystallised": false, "strongest_bragg_peak_of_the_cations": 0.284, "mean_atom_of_the_channel_faces": {"bonds_to_insulator_anions": 2.0, "bonds_to_insulator_cations": 0.0, "bonds_along_the_face": 0.0, "share_with_under_four_bonds": 0.062}, "largest_force_left_ev_angstrom": 0.483, "quench_ps": 13.8, "structure_from_learned_potential": {"lattice_angstrom": [[10.88, 0.0, 0.0], [0.0, 10.88, 0.0], [0.0, 0.0, 31.259]], "sites_fractional": [["Si", 0.9864, 0.9724, 0.4379], ["Si", 0.2859, 0.2812, 0.4385], ["Si", 0.0346, 0.5359, 0.4329], ["Si", 0.2506, 0.7513, 0.4464], ["Si", 0.4683, 0.9731, 0.4395], ["Si", 0.7534, 0.2645, 0.4245], ["Si", 0.491, 0.4849, 0.4309], ["Si", 0.7703, 0.7736, 0.4427], ["Si", 0.1343, 0.3793, 0.3939], ["Si", 0.376, 0.1256, 0.3948], ["Si", 0.1308, 0.8693, 0.3948], ["Si", 0.3732, 0.6332, 0.3953], ["Si", 0.6176, 0.3751, 0.3838], ["Si", 0.8823, 0.1201, 0.3936], ["Si", 0.6242, 0.8759, 0.3972], ["Si", 0.8745, 0.6314, 0.3947], ["Si", 0.0048, 0.2535, 0.3502], ["Si", 0.2484, 0.0013, 0.3503], ["Si", 0.0007, 0.7523, 0.3492], ["Si", 0.2549, 0.505, 0.349], ["Si", 0.4944, 0.2418, 0.3461], ["Si", 0.7479, 0.9996, 0.3503], ["Si", 0.5025, 0.7513, 0.3505], ["Si", 0.755, 0.5056, 0.3481], ["Si", 0.125, 0.125, 0.3045], ["Si", 0.375, 0.375, 0.3045], ["Si", 0.125, 0.625, 0.3045], ["Si", 0.375, 0.875, 0.3045], ["Si", 0.625, 0.125, 0.3045], ["Si", 0.875, 0.375, 0.3045], ["Si", 0.625, 0.625, 0.3045], ["Si", 0.875, 0.875, 0.3045], ["Si", 0.0, 0.0, 0.261], ["Si", 0.25, 0.25, 0.261], ["Si", 0.0, 0.5, 0.261], ["Si", 0.25, 0.75, 0.261], ["Si", 0.5, 0.0, 0.261], ["Si", 0.75, 0.25, 0.261], ["Si", 0.5, 0.5, 0.261], ["Si", 0.75, 0.75, 0.261], ["Si", 0.125, 0.375, 0.2175], ["Si", 0.375, 0.125, 0.2175], ["Si", 0.125, 0.875, 0.2175], ["Si", 0.375, 0.625, 0.2175], ["Si", 0.625, 0.375, 0.2175], ["Si", 0.875, 0.125, 0.2175], ["Si", 0.625, 0.875, 0.2175], ["Si", 0.875, 0.625, 0.2175], ["Si", 0.0, 0.25, 0.174], ["Si", 0.25, 0.0, 0.174], ["Si", 0.0, 0.75, 0.174], ["Si", 0.25, 0.5, 0.174], ["Si", 0.5, 0.25, 0.174], ["Si", 0.75, 0.0, 0.174], ["Si", 0.5, 0.75, 0.174], ["Si", 0.75, 0.5, 0.174], ["Si", 0.125, 0.125, 0.1305], ["Si", 0.375, 0.375, 0.1305], ["Si", 0.125, 0.625, 0.1305], ["Si", 0.375, 0.875, 0.1305], ["Si", 0.625, 0.125, 0.1305], ["Si", 0.875, 0.375, 0.1305], ["Si", 0.625, 0.625, 0.1305], ["Si", 0.875, 0.875, 0.1305], ["Si", 0.0038, 0.0007, 0.0856], ["Si", 0.2445, 0.2526, 0.0865], ["Si", 0.0026, 0.5001, 0.0853], ["Si", 0.2485, 0.7471, 0.0873], ["Si", 0.5006, 0.004, 0.089], ["Si", 0.7504, 0.2475, 0.0845], ["Si", 0.5084, 0.4923, 0.0858], ["Si", 0.7543, 0.7441, 0.0879], ["Si", 0.1266, 0.3784, 0.0393], ["Si", 0.3711, 0.1241, 0.0462], ["Si", 0.1251, 0.8694, 0.042], ["Si", 0.3791, 0.621, 0.0467], ["Si", 0.6244, 0.363, 0.0366], ["Si", 0.8847, 0.1297, 0.0408], ["Si", 0.6324, 0.8792, 0.0495], ["Si", 0.8762, 0.6222, 0.0411], ["Si", 0.9845, 0.2753, 0.9928], ["Si", 0.2771, 0.9741, 0.003], ["Si", 0.9827, 0.7661, 0.9969], ["Si", 0.2816, 0.484, 0.9993], ["Si", 0.4645, 0.2532, 0.9952], ["Si", 0.7763, 0.9753, 0.0047], ["Si", 0.4875, 0.7725, 0.0102], ["Si", 0.7715, 0.4785, 0.9964], ["O", 0.8206, 0.8163, 0.6648], ["Zr", 0.1485, 0.1141, 0.5215], ["O", 0.7659, 0.3162, 0.4714], ["Zr", 0.4928, 0.342, 0.6905], ["O", 0.219, 0.0706, 0.8757], ["O", 0.1213, 0.8901, 0.5778], ["O", 0.0855, 0.1527, 0.5805], ["Si", 0.846, 0.6947, 0.6357], ["Zr", 0.8846, 0.0048, 0.7958], ["Zr", 0.0686, 0.2886, 0.7811], ["O", 0.6459, 0.5682, 0.5647], ["O", 0.8792, 0.3807, 0.981], ["O", 0.7851, 0.7366, 0.7416], ["Zr", 0.6942, 0.4523, 0.5111], ["O", 0.3565, 0.8869, 0.6181], ["Zr", 0.586, 0.4863, 0.8505], ["Zr", 0.9513, 0.4479, 0.6753], ["Zr", 0.4442, 0.7506, 0.8549], ["O", 0.2425, 0.557, 0.9561], ["O", 0.1977, 0.4693, 0.7928], ["O", 0.4378, 0.0599, 0.7754], ["Zr", 0.4332, 0.7792, 0.6611], ["O", 0.9529, 0.0003, 0.9002], ["O", 0.5649, 0.4281, 0.6315], ["Zr", 0.7591, 0.3242, 0.7606], ["Zr", 0.3067, 0.5633, 0.7402], ["O", 0.8787, 0.8729, 0.9863], ["O", 0.5506, 0.1884, 0.6436], ["O", 0.6967, 0.0026, 0.7644], ["O", 0.8605, 0.4179, 0.5469], ["Zr", 0.7027, 0.8957, 0.7109], ["O", 0.303, 0.9995, 0.5329], ["O", 0.582, 0.9382, 0.6585], ["O", 0.9682, 0.6391, 0.6625], ["Zr", 0.1396, 0.7513, 0.8085], ["O", 0.5664, 0.3466, 0.5284], ["O", 0.2463, 0.0274, 0.9563], ["O", 0.6986, 0.9357, 0.5696], ["O", 0.0425, 0.2225, 0.9487], ["O", 0.1348, 0.4034, 0.6457], ["O", 0.9074, 0.9596, 0.7287], ["O", 0.8917, 0.0582, 0.6093], ["Zr", 0.2861, 0.1036, 0.8118], ["Si", 0.2471, 0.422, 0.8399], ["O", 0.4404, 0.1215, 0.8523], ["O", 0.8963, 0.3306, 0.6334], ["Zr", 0.6418, 0.6193, 0.7563], ["Si", 0.63, 0.5556, 0.6167], ["O", 0.9703, 0.4824, 0.4767], ["Zr", 0.5954, 0.0433, 0.8198], ["O", 0.2849, 0.6402, 0.5934], ["O", 0.6835, 0.1029, 0.885], ["O", 0.3756, 0.3728, 0.9858], ["O", 0.5125, 0.8759, 0.8145], ["O", 0.5592, 0.7119, 0.9707], ["Si", 0.4535, 0.9895, 0.5341], ["O", 0.5436, 0.6255, 0.8958], ["O", 0.3895, 0.4569, 0.8471], ["O", 0.1483, 0.4612, 0.8784], ["O", 0.2055, 0.2763, 0.8341], ["O", 0.9996, 0.258, 0.5178], ["Zr", 0.1502, 0.636, 0.9089], ["Zr", 0.2733, 0.8021, 0.5596], ["Si", 0.9031, 0.097, 0.7051], ["O", 0.664, 0.4528, 0.7921], ["O", 0.2411, 0.2283, 0.4843], ["O", 0.4594, 0.8906, 0.8969], ["O", 0.0762, 0.8758, 0.6748], ["O", 0.481, 0.8428, 0.5439], ["O", 0.7271, 0.7355, 0.4915], ["O", 0.6369, 0.3339, 0.8794], ["O", 0.3648, 0.8692, 0.4457], ["O", 0.5596, 0.6827, 0.6276], ["O", 0.3551, 0.3396, 0.592], ["O", 0.8152, 0.4537, 0.7199], ["Zr", 0.4085, 0.0557, 0.6504], ["O", 0.5908, 0.5315, 0.466], ["O", 0.549, 0.7819, 0.7268], ["Zr", 0.7028, 0.053, 0.6177], ["O", 0.0287, 0.6481, 0.8537], ["O", 0.9966, 0.8571, 0.7926], ["O", 0.3105, 0.4053, 0.7063], ["O", 0.8301, 0.728, 0.5865], ["O", 0.3349, 0.7067, 0.7889], ["Si", 0.7398, 0.2337, 0.8684], ["O", 0.7196, 0.5457, 0.9529], ["Zr", 0.2259, 0.4676, 0.5948], ["O", 0.3864, 0.8722, 0.993], ["Zr", 0.0743, 0.0018, 0.625], ["O", 0.1052, 0.4569, 0.5482], ["O", 0.2292, 0.1048, 0.6434], ["O", 0.1367, 0.6364, 0.4444], ["Zr", 0.0499, 0.1441, 0.8897], ["O", 0.2568, 0.7323, 0.8696], ["O", 0.3134, 0.6831, 0.6947], ["Si", 0.6462, 0.6635, 0.9329], ["O", 0.7343, 0.7691, 0.915], ["O", 0.0456, 0.021, 0.4822], ["O", 0.0576, 0.3612, 0.7215], ["O", 0.7648, 0.9397, 0.8389], ["O", 0.1959, 0.1784, 0.7544], ["O", 0.7715, 0.0794, 0.682], ["Zr", 0.673, 0.7705, 0.5513], ["O", 0.2418, 0.9232, 0.7982], ["Zr", 0.985, 0.7814, 0.7151], ["Zr", 0.3848, 0.0518, 0.9118], ["O", 0.3735, 0.9344, 0.6999], ["O", 0.8976, 0.182, 0.7492], ["O", 0.8757, 0.8786, 0.451], ["O", 0.77, 0.5408, 0.8643], ["O", 0.7327, 0.2003, 0.816], ["O", 0.5015, 0.5258, 0.7267], ["O", 0.7186, 0.2079, 0.5812], ["O", 0.88, 0.2813, 0.8805], ["O", 0.9226, 0.3978, 0.802], ["O", 0.3926, 0.3832, 0.4498], ["Zr", 0.9059, 0.2328, 0.5807], ["O", 0.248, 0.751, 0.4997], ["O", 0.7608, 0.5689, 0.6428], ["O", 0.011, 0.1312, 0.8215], ["O", 0.377, 0.1957, 0.6944], ["O", 0.6103, 0.2753, 0.73], ["O", 0.5664, 0.6506, 0.8129], ["Zr", 0.3969, 0.8792, 0.7602], ["O", 0.0245, 0.1345, 0.6799], ["O", 0.4714, 0.1708, 0.952], ["O", 0.7133, 0.019, 0.9608], ["O", 0.1127, 0.6774, 0.7493], ["O", 0.4892, 0.0839, 0.5742], ["Si", 0.9906, 0.4071, 0.5202], ["Zr", 0.5251, 0.2735, 0.5834], ["Zr", 0.7801, 0.9447, 0.9063], ["O", 0.5113, 0.0269, 0.4875], ["Zr", 0.1954, 0.2486, 0.6886], ["Zr", 0.9277, 0.4798, 0.8572], ["O", 0.0355, 0.7149, 0.9512]]}, "structure_after_r2scan": {"lattice_angstrom": [[10.88, 0.0, 0.0], [0.0, 10.88, 0.0], [0.0, 0.0, 31.259]], "sites_fractional": [["Si", 0.982, 0.9745, 0.4348], ["Si", 0.2835, 0.2822, 0.4356], ["Si", 0.0318, 0.5367, 0.4315], ["Si", 0.2499, 0.7499, 0.4429], ["Si", 0.4652, 0.9728, 0.4372], ["Si", 0.7516, 0.266, 0.4236], ["Si", 0.4896, 0.4836, 0.4289], ["Si", 0.769, 0.776, 0.4398], ["Si", 0.131, 0.38, 0.3933], ["Si", 0.3736, 0.1257, 0.3938], ["Si", 0.1276, 0.8705, 0.3938], ["Si", 0.374, 0.6325, 0.3947], ["Si", 0.6172, 0.3759, 0.3828], ["Si", 0.8804, 0.1223, 0.3924], ["Si", 0.6224, 0.8768, 0.396], ["Si", 0.8723, 0.6316, 0.394], ["Si", 0.0045, 0.2543, 0.3492], ["Si", 0.2472, 0.0004, 0.3494], ["Si", 0.9996, 0.752, 0.3485], ["Si", 0.2543, 0.5044, 0.3486], ["Si", 0.4938, 0.2409, 0.3456], ["Si", 0.7466, 0.9998, 0.3494], ["Si", 0.5016, 0.7507, 0.3497], ["Si", 0.7555, 0.5056, 0.3473], ["Si", 0.125, 0.125, 0.3045], ["Si", 0.375, 0.375, 0.3045], ["Si", 0.125, 0.625, 0.3045], ["Si", 0.375, 0.875, 0.3045], ["Si", 0.625, 0.125, 0.3045], ["Si", 0.875, 0.375, 0.3045], ["Si", 0.625, 0.625, 0.3045], ["Si", 0.875, 0.875, 0.3045], ["Si", 0.0, 0.0, 0.261], ["Si", 0.25, 0.25, 0.261], ["Si", 0.0, 0.5, 0.261], ["Si", 0.25, 0.75, 0.261], ["Si", 0.5, 0.0, 0.261], ["Si", 0.75, 0.25, 0.261], ["Si", 0.5, 0.5, 0.261], ["Si", 0.75, 0.75, 0.261], ["Si", 0.125, 0.375, 0.2175], ["Si", 0.375, 0.125, 0.2175], ["Si", 0.125, 0.875, 0.2175], ["Si", 0.375, 0.625, 0.2175], ["Si", 0.625, 0.375, 0.2175], ["Si", 0.875, 0.125, 0.2175], ["Si", 0.625, 0.875, 0.2175], ["Si", 0.875, 0.625, 0.2175], ["Si", 0.0, 0.25, 0.174], ["Si", 0.25, 0.0, 0.174], ["Si", 0.0, 0.75, 0.174], ["Si", 0.25, 0.5, 0.174], ["Si", 0.5, 0.25, 0.174], ["Si", 0.75, 0.0, 0.174], ["Si", 0.5, 0.75, 0.174], ["Si", 0.75, 0.5, 0.174], ["Si", 0.125, 0.125, 0.1305], ["Si", 0.375, 0.375, 0.1305], ["Si", 0.125, 0.625, 0.1305], ["Si", 0.375, 0.875, 0.1305], ["Si", 0.625, 0.125, 0.1305], ["Si", 0.875, 0.375, 0.1305], ["Si", 0.625, 0.625, 0.1305], ["Si", 0.875, 0.875, 0.1305], ["Si", 0.0031, 0.0006, 0.0854], ["Si", 0.2451, 0.2519, 0.0864], ["Si", 0.0018, 0.5004, 0.0852], ["Si", 0.2476, 0.7477, 0.0871], ["Si", 0.5005, 0.0038, 0.0887], ["Si", 0.7498, 0.2477, 0.0845], ["Si", 0.5071, 0.4928, 0.0857], ["Si", 0.7536, 0.7443, 0.088], ["Si", 0.125, 0.3772, 0.0391], ["Si", 0.3701, 0.1229, 0.0455], ["Si", 0.1226, 0.8683, 0.0412], ["Si", 0.3763, 0.6205, 0.0465], ["Si", 0.622, 0.3626, 0.0365], ["Si", 0.8818, 0.1285, 0.0403], ["Si", 0.6303, 0.8769, 0.0491], ["Si", 0.873, 0.6217, 0.0406], ["Si", 0.9815, 0.2752, 0.9934], ["Si", 0.2758, 0.9727, 0.0031], ["Si", 0.9782, 0.7655, 0.9965], ["Si", 0.2796, 0.4826, 0.9994], ["Si", 0.4619, 0.2536, 0.9952], ["Si", 0.773, 0.9736, 0.0046], ["Si", 0.4846, 0.7712, 0.01], ["Si", 0.769, 0.4768, 0.9967], ["O", 0.808, 0.8079, 0.6615], ["Zr", 0.1447, 0.1172, 0.5183], ["O", 0.7614, 0.3164, 0.471], ["Zr", 0.4876, 0.3246, 0.6897], ["O", 0.2149, 0.0699, 0.8755], ["O", 0.1105, 0.8875, 0.573], ["O", 0.0783, 0.1498, 0.5776], ["Si", 0.8307, 0.6853, 0.6321], ["Zr", 0.8759, 0.0057, 0.799], ["Zr", 0.0642, 0.2852, 0.7805], ["O", 0.6245, 0.5701, 0.5638], ["O", 0.8774, 0.3808, 0.98], ["O", 0.7736, 0.7281, 0.7384], ["Zr", 0.6869, 0.4511, 0.5104], ["O", 0.3409, 0.8852, 0.6138], ["Zr", 0.579, 0.4834, 0.8488], ["Zr", 0.9528, 0.4356, 0.6728], ["Zr", 0.4372, 0.7487, 0.8567], ["O", 0.2392, 0.5548, 0.9557], ["O", 0.1893, 0.4647, 0.7909], ["O", 0.4275, 0.0511, 0.7726], ["Zr", 0.3804, 0.7504, 0.6545], ["O", 0.9418, 0.0028, 0.899], ["O", 0.552, 0.419, 0.6299], ["Zr", 0.755, 0.3183, 0.76], ["Zr", 0.308, 0.5457, 0.741], ["O", 0.8755, 0.8733, 0.9836], ["O", 0.5418, 0.182, 0.642], ["O", 0.6885, 0.993, 0.7632], ["O", 0.8543, 0.4193, 0.5461], ["Zr", 0.689, 0.8872, 0.7099], ["O", 0.2953, 0.9956, 0.5296], ["O", 0.5758, 0.9406, 0.6582], ["O", 0.9552, 0.628, 0.6572], ["Zr", 0.1238, 0.7521, 0.8099], ["O", 0.5643, 0.3391, 0.5277], ["O", 0.244, 0.0257, 0.9557], ["O", 0.6898, 0.93, 0.5694], ["O", 0.0381, 0.2235, 0.9483], ["O", 0.1353, 0.3947, 0.6449], ["O", 0.9122, 0.9469, 0.7318], ["O", 0.8873, 0.0532, 0.6064], ["Zr", 0.2793, 0.0963, 0.8113], ["Si", 0.2412, 0.4185, 0.8384], ["O", 0.4347, 0.1141, 0.8507], ["O", 0.8972, 0.3216, 0.6306], ["Zr", 0.6293, 0.6193, 0.7559], ["Si", 0.609, 0.5512, 0.6158], ["O", 0.9682, 0.4874, 0.4765], ["Zr", 0.5865, 0.0339, 0.8187], ["O", 0.283, 0.6499, 0.5989], ["O", 0.6768, 0.1003, 0.8854], ["O", 0.3738, 0.3729, 0.9843], ["O", 0.4986, 0.8697, 0.8135], ["O", 0.551, 0.7068, 0.9698], ["Si", 0.4458, 0.9871, 0.5312], ["O", 0.5394, 0.6201, 0.8952], ["O", 0.3837, 0.4557, 0.8435], ["O", 0.146, 0.4544, 0.8774], ["O", 0.2058, 0.2727, 0.8312], ["O", 0.9984, 0.2649, 0.5167], ["Zr", 0.1443, 0.6308, 0.9092], ["Zr", 0.2639, 0.8022, 0.5556], ["Si", 0.9038, 0.0821, 0.7065], ["O", 0.6585, 0.4512, 0.7895], ["O", 0.2385, 0.2293, 0.4819], ["O", 0.4585, 0.889, 0.8964], ["O", 0.0686, 0.8657, 0.6683], ["O", 0.4729, 0.8406, 0.5412], ["O", 0.7225, 0.736, 0.4887], ["O", 0.6277, 0.3285, 0.8753], ["O", 0.3616, 0.8698, 0.4449], ["O", 0.5314, 0.6693, 0.6308], ["O", 0.3462, 0.343, 0.5876], ["O", 0.815, 0.4329, 0.7158], ["Zr", 0.4045, 0.0402, 0.6494], ["O", 0.5835, 0.5304, 0.4664], ["O", 0.5366, 0.7751, 0.7273], ["Zr", 0.701, 0.0471, 0.6175], ["O", 0.022, 0.6386, 0.8545], ["O", 0.9902, 0.8718, 0.8099], ["O", 0.3096, 0.3845, 0.707], ["O", 0.818, 0.7179, 0.5829], ["O", 0.3189, 0.7007, 0.7837], ["Si", 0.7331, 0.2282, 0.8676], ["O", 0.715, 0.5405, 0.9522], ["Zr", 0.2215, 0.4709, 0.5956], ["O", 0.3859, 0.8721, 0.9913], ["Zr", 0.0701, 0.9995, 0.621], ["O", 0.0978, 0.4655, 0.55], ["O", 0.2257, 0.0996, 0.6403], ["O", 0.1349, 0.6356, 0.4425], ["Zr", 0.0456, 0.1418, 0.8905], ["O", 0.2509, 0.7277, 0.8689], ["O", 0.2744, 0.646, 0.6911], ["Si", 0.6404, 0.6584, 0.9331], ["O", 0.7273, 0.7641, 0.9145], ["O", 0.0434, 0.0256, 0.4788], ["O", 0.0556, 0.3509, 0.7199], ["O", 0.7481, 0.9352, 0.8392], ["O", 0.1871, 0.1688, 0.7535], ["O", 0.7741, 0.0634, 0.6818], ["Zr", 0.6635, 0.7678, 0.5475], ["O", 0.233, 0.9191, 0.7972], ["Zr", 0.9723, 0.7721, 0.7072], ["Zr", 0.382, 0.0523, 0.9126], ["O", 0.3543, 0.9067, 0.6956], ["O", 0.8931, 0.1731, 0.7486], ["O", 0.8733, 0.8804, 0.4501], ["O", 0.762, 0.5368, 0.8615], ["O", 0.7317, 0.1902, 0.8154], ["O", 0.4924, 0.5178, 0.7263], ["O", 0.7119, 0.2025, 0.581], ["O", 0.8709, 0.2806, 0.8802], ["O", 0.9171, 0.3941, 0.801], ["O", 0.3898, 0.3836, 0.4479], ["Zr", 0.8991, 0.2287, 0.5771], ["O", 0.2485, 0.7443, 0.497], ["O", 0.741, 0.5652, 0.6406], ["O", 0.0061, 0.1363, 0.8221], ["O", 0.3735, 0.1753, 0.6945], ["O", 0.6034, 0.2666, 0.7311], ["O", 0.5536, 0.6475, 0.8124], ["Zr", 0.3848, 0.8714, 0.7585], ["O", 0.0219, 0.1206, 0.6794], ["O", 0.468, 0.1736, 0.9508], ["O", 0.7047, 0.0157, 0.9609], ["O", 0.0767, 0.6916, 0.7516], ["O", 0.4791, 0.0796, 0.5718], ["Si", 0.9864, 0.4141, 0.5203], ["Zr", 0.5145, 0.2669, 0.5817], ["Zr", 0.7714, 0.9408, 0.9073], ["O", 0.5082, 0.026, 0.4856], ["Zr", 0.1927, 0.2339, 0.6887], ["Zr", 0.9191, 0.4733, 0.8573], ["O", 0.0302, 0.7115, 0.9507]]}, "definitions": "The barrier for holes is the channel's valence edge less the insulator's, and that for electrons is the insulator's conduction edge less the channel's. By our own rule, the glass's valence edge passes over one filled level for every 20 anions, which in oxides usually puts it 0.2 to 0.7 eV under the highest, and with nitrogen can put it further. Its conduction edge passes over up to as many empty levels that are spread over fewer than ten atoms.", "run_times": ["r²SCAN and HSE06 on the channel's crystal in our DFT code (8 atoms): 26 s on 16 vCPUs (Intel Xeon).", "melt, quench and vibrations of the glass with PET-MAD, 6 runs (105 atoms): 1,976 to 2,163 s each on 4 vCPUs (AMD EPYC).", "r²SCAN relaxation of the glass in our DFT code, 6 runs (105 atoms): 172 to 545 s each on 16 vCPUs (AMD EPYC, Intel Xeon).", "levels of the glass in our DFT code, once with HSE06 and twice with dielectric-dependent PBE0, 6 runs (105 atoms): 219 to 463 s each on 16 vCPUs (AMD EPYC, Intel Xeon).", "melt and quench of the insulator on the channel with PET-MAD, 10 runs (224 atoms): 562 to 1,239 s each on 16 vCPUs (AMD EPYC, Intel Xeon).", "r²SCAN relaxation of the stack in our DFT code, 10 runs (224 atoms): 140 to 403 s each on 16 vCPUs (AMD EPYC, Intel Xeon)."]}